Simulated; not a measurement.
{"formula": "CaYbAsCl", "space_group": "R3m", "property": "orbital make-up of the electronic states", "method": {"name": "r²SCAN+rVV10, with Löwdin's projections of the states", "program": "our DFT code", "known_error": "In our tests on 61 crystals, our DFT code and VASP agreed within 0.05 eV on a centre and 1 point on a share nine times in ten, but another choice of orbitals often changes a share by 10 to 60% of itself, and typically moves a centre by 0.1 eV, or by 0.3 for an early metal's d and 0.7 for a metal's p."}, "notes": ["Our DFT code projects the states on free atoms' orbitals, made orthogonal by Löwdin's method, and our own script averages over energy, so counts and shares are approximate.", "A shell's centre is the mean energy of the middle 80% of its filled states, over all its element's atoms, and its marks are the means around their 10% and 90% points. Its count includes its share of the bonds, so a formally empty shell has one too.", "Energies are from the Fermi level, and states are counted down to −12 eV, or −17 for Yb 5d, As 4s, As 4p and Cl 3p. A shell may have gaps between its marks, so its centre is a mean and needn't be a level. Weight in a distant band can pull a mark far out, and the centre too.", "Densities of states are of both spins, and are converged to about 5%, except beside narrow peaks and in dips. Those at the Fermi level are averaged over about 0.1 eV, so beside a steep edge they take in its tail.", "Most metals' empty p shells aren't projected on, so their neighbours' counts and shares take in part of that weight.", "The empty d shell of Ca is projected on for the shares, and not for the counts.", "The d shells of Ca and Yb are wide enough to take in part of the neighbours' states, so their weight in the filled states and at the Fermi level can be too high.", "These states are calculated without spin–orbit coupling, which would split Yb 4f.", "The remaining notes are on the crystal's structure and ground state.", "r²SCAN binds trivalent Yb too weakly, by about 0.6 eV for each Yb atom beyond its usual error, and divalent YbCl₂ by 0.4, in our tests against measurement."], "caution": "Some of these results are doubtful; see the notes after them.", "structure": {"cell": {"a": 4.193, "c": 19.752}, "sites": [["Ca", "3a", 0, 0, 0], ["Yb", "3a", 0, 0, 0.4849], ["As", "3a", 0, 0, 0.744], ["Cl", "3a", 0, 0, 0.2413]], "relaxed_in": "r²SCAN+rVV10", "starting_structure": "a calculated one from the Open Quantum Materials Database"}, "values": {"filled_shells": {"Yb 5d": {"electrons_per_atom": 1.5, "centre_eV": null, "lower_mark_eV": null, "upper_mark_eV": -1.3}, "Yb 4f": {"electrons_per_atom": 13.9, "centre_eV": -0.13, "lower_mark_eV": -0.2, "upper_mark_eV": -0.1}, "As 4s": {"electrons_per_atom": 1.5, "centre_eV": -10.73, "lower_mark_eV": -11.1, "upper_mark_eV": -10.2}, "As 4p": {"electrons_per_atom": 4.4, "centre_eV": -2.59, "lower_mark_eV": -3.5, "upper_mark_eV": -1.9}, "Cl 3p": {"electrons_per_atom": 5.5, "centre_eV": -6.92, "lower_mark_eV": -7.4, "upper_mark_eV": -6.5}}, "states_at_the_fermi_level_per_eV_per_atom": 0.38, "mean_states_per_eV_per_atom_in_ranges_from_the_fermi_level": {"−1.5 to 0 eV": 2.33, "−0.3 to 0 eV": 11.67, "0 to 0.3 eV": 0.085, "0 to 1.5 eV": 0.31}, "shares_at_the_fermi_level_percent": {"Yb 4f": 97, "Ca 3d": 1, "Yb 5d": 1, "As 4p": 1}, "states_at_the_fermi_level_per_eV_per_atom_of_its_element": {"Ca 3d": 0.013, "Yb 5d": 0.012, "Yb 4f": 1.46, "As 4s": 0.0, "As 4p": 0.012, "Cl 3p": 0.002}}, "ground_state": {"method": "r²SCAN+rVV10", "program": "our DFT code", "energy_above_hull_meV_per_atom": 57, "magnetic_order": "none"}, "notes_on_the_results": {"notes": ["Part of Yb 5d lies far down, among the s bands, which pull its lower mark down to −10.7 eV, and can pull its centre too, which comes out at −4.58 eV, so neither is given as a value.", "Averaged over about 0.1 eV, the curve that gives the ranges' means has 4.757 at its own Fermi level, so the figures at the Fermi level depend much on how the states are smeared and sampled.", "Within 1.5 eV of the Fermi level the density of states, per eV and atom and averaged over about 0.1 eV, is highest (17.04) at −0.15 eV. It stays above half of that from −0.23 to −0.03 eV. Unaveraged, it is under 0.002, as in a gap or a very light band, from about −1.59 to −0.24 eV.", "The remaining notes are on the crystal's structure and ground state.", "r²SCAN puts ytterbium's filled 4f states too high, which often closes a gap. In that functional the crystal's electrons nearly fill whole bands, so the real one may well be a semiconductor.", "Spin–orbit coupling takes the ground state's density of states at the Fermi level from 0.38 to 0.98 per eV per atom. So large a change may come from a sharp peak, and is then unreliable."]}, "run_times": {"this_property": ["Our DFT code, r²SCAN+rVV10 single point with density of states, 2 runs (4 atoms, 10×10×10 k-mesh, 18×18×18 k-mesh for the density of states): 33 to 57 s each on 16 vCPUs (Intel Xeon).", "Of these, the runs added for the analysis of the shells (methods run: r²SCAN+rVV10) used 8.8 vCPU-minutes.", "Of these, the runs added for the analysis of the Fermi level (methods run: r²SCAN+rVV10) used 15 vCPU-minutes.", "A calculation may also rest on runs that weren't added for it."]}}